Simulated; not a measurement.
{"formula": "Mg3Al2", "space_group": "P4_132", "property": "optical response and colour of a metal", "method": {"name": "r²SCAN", "program": "dft", "known_error": "In our tests on 21 metals, its reflectance near 633 nm missed the measured one by 4 percentage points in the median, but by 19 to 28 in copper, TiN and AuAl₂, and in an earlier test by 38 in VN."}, "notes": ["The spectrum is that of independent particles, without local fields or spin–orbit coupling. The free electrons' damping isn't calculated, but taken as 0.1 eV. The transitions between bands are smeared by 0.1 eV, and their lifetimes, which would smooth peaks and dips, are left out.", "A reflectance is a flat surface's at normal incidence, and the colour is that of its mirror reflection in daylight. They and ε are means over polarisations. The film is free-standing and has that mean ε, and the sunlight is AM1.5G. The sphere is far smaller than the wavelength, and a value for a range is a mean over photon energy.", "The lowest plasmon is taken as the first energy at which ε₁ rises through zero with an ε₂ under 2, or under 5 if that zero is sharp. The strongest peak of energy loss can lie far higher. Over 8 eV ε₁ often grazes zero, so the plasmon can be many eV wide, and another zero could have counted. Its energy hasn't been tested against measurement."], "values": {"unscreened_plasma_energy_of_free_electrons_eV": 5.22, "lowest_plasmon_eV": 13.09, "interband_onset_eV": null, "reflectance_percent": {"450 nm": 85, "550 nm": 85, "633 nm": 83, "650 nm": 83}, "permittivity_at_633_nm": {"ε1": -35, "ε2": 24}, "interband_ε2": {"0.5 eV": 219, "0.75 eV": 117, "1 eV": 85, "1.25 eV": 57, "1.5 eV": 42, "2 eV": 23, "3 eV": 6.5, "5 eV": 1.3}, "plasmonic_quality_−ε1/ε2_at_633_nm": 1.4, "colour_CIELAB": {"L*": 94, "a*": 0, "b*": 0, "C*": 1}, "sunlight_absorbed_by_an_opaque_piece_percent": 16, "daylight_through_a_10_nm_film_percent": 14, "absorption_of_a_small_sphere_in_water_um2_per_um3": {"400 to 700 nm": 5.5, "700 to 1350 nm": 1.6}, "mean_interband_ε2_from_800_to_2500_nm": 91}, "structure": {"cell": {"a": 7.334}, "sites": [["Mg", "12d", 0.125, 0.2042, 0.4542], ["Al", "8c", 0.068, 0.068, 0.068]], "relaxed_in": "r²SCAN", "starting_structure": "a calculated one from the Open Quantum Materials Database"}, "ground_state": {"method": "r²SCAN", "program": "dft", "energy_above_hull_meV_per_atom": 0, "magnetic_order": "none"}, "notes_on_the_results": {"notes": ["With the transitions between bands, the lowest plasmon lies at 13.09 eV, where the mean ε₁ rises through zero and ε₂, with the free electrons' part, is 0.06.", "The mean ε₂ of the transitions between bands is already over 1 at 0.3 eV, the lowest energy that is looked at, so no onset is given. A clear window, in which it stays under 1 just above the plasmon, is looked for only where the plasmon lies under 5 eV.", "The absorption of a small sphere of it in water has no strong, clear peak between 0.5 and 5 eV, but rises to 93 μm² per μm³ by 5 eV. The sphere's plasmon needs ε₁ near −3.5 and a small ε₂."]}, "run_times": {"this_property": ["r²SCAN single point with independent-particle optics (20 atoms, 256 k-points, 113 empty bands, k·p interpolation between the k-points): 18 min on 4 vCPUs (AMD EPYC)."]}}